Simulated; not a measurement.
{"formula": "HgCd2O3", "space_group": "R-3m", "property": "point defect", "of": {"defect": "Li on Hg's site"}, "method": {"name": "HSE06 supercell at one k-point, with the atoms held where r²SCAN left them after a search in PBEsol, and corrected for its size", "program": "VASP 6.6.1, with our DFT code for the band gap and the permittivities, and pydefect 0.10.1 for the correction", "known_error": "Only two deep acceptors' levels were checked, which were 0.06 and 0.13 eV deeper than measured; it binds localised holes less deeply than our study in r²SCAN, by up to 2 eV in the widest gaps."}, "notes": ["Charges from +1 to −1 were calculated, in a supercell of 54 atoms whose images lie 10.3 Å apart. There, at one mean-value k-point, away from Γ, VASP relaxed nine defect structures with PBEsol, and then, with r²SCAN, the best at each charge that the defect held. A relaxation stops, often at its first step in the second functional, once it is predicted to gain under 4 meV more in the first or 8 meV in the second, and that gain is counted. One that runs out of steps may have up to 50 meV left. The size correction (after Kumagai and Oba) uses a static permittivity of 11.8 to 12.6 by axis.", "This Li has no valence electron left to give once the defect's charge is −1, so at +1 the further holes are on the host's atoms. Only the nearest neighbours are listed, so longer bonds may be left out.", "The remaining notes are on the crystal's structure and ground state.", "The gap of an oxide of Zn, Cd, In or tetravalent Sn in r²SCAN is often half the real one."], "caution": "Some of these results are doubtful; see the notes after them.", "values": {"host_band_gap_eV": 1.31, "stable_charges": [1, 0, -1], "further_charges_may_be_stable": true, "transition_levels": [{"charges": "+1/0", "above_valence_band_eV": null, "below_conduction_band_eV": null}, {"charges": "0/-1", "above_valence_band_eV": null, "below_conduction_band_eV": null}]}, "structure": {"cell": {"a": 3.42, "c": 26.827}, "sites": [["Hg", "3a", 0, 0, 0], ["Cd", "6c", 0, 0, 0.2161], ["O", "3b", 0, 0, 0.5], ["O", "6c", 0, 0, 0.0736]], "relaxed_in": "r²SCAN", "starting_structure": "a calculated one from the Alexandria database"}, "ground_state": {"method": "r²SCAN", "program": "our DFT code", "energy_above_hull_meV_per_atom": 7, "magnetic_order": "none"}, "notes_on_the_results": {"notes": ["VASP then ran HSE06 on three of the defect's structures and on the perfect cell, with the atoms held. Those are the states that were stable in r²SCAN or might become so, and the hybrid hasn't tested any other charge. The valence-band top is the perfect cell's highest level, moved by r²SCAN's step from its k-point to the true top, and the gap of 1.3 eV is HSE06's by our DFT code. These values leave out spin–orbit coupling, which widens the ground state's gap by 0.03 eV.", "A carrier is widely spread in the hybrid. In so small a cell its exchange with itself and the size correction then make its level too deep, so that isn't settled. In our tests such acceptors came out 0.15 to 0.35 eV deeper than measured.", "As the Fermi level rises through the gap, the defect's charge goes from +1 to 0, then −1. (+1/0) isn't settled, and came out 0.26 eV above the valence-band top and 1.06 eV below the conduction-band bottom. (0/−1) isn't settled, and came out 0.38 eV above the valence-band top and 0.94 eV below the conduction-band bottom.", "Counting from the valence-band top, the study from r²SCAN's energies, in the same gap, has (0/−1) at 0.40 eV. That study's energy at a charge of 0 isn't plain r²SCAN's, whose self-interaction tends to spread a carrier. The trapped hole's energy is taken from its orbital, as calculated in the same structure without that carrier.", "At a charge of −1, it has 2 O at 1.82 Å, where Hg had 2 O at 1.98 Å. At a charge of 0, with one unpaired electron and 41% of the atoms' spin on one O, it has 2 O at 1.79 to 1.90 Å, where Hg had 2 O at 1.98 Å. At a charge of +1, it has 2 O at 1.76 to 1.87 Å, where Hg had 2 O at 1.98 Å, and 2 O atoms have moved 0.9 to 1.2 Å off their sites, and two O have formed a bond of 1.52 Å.", "At a charge of +1, HSE06 leaves a force of 0.9 eV/Å, net of any in the perfect cell, on an atom, so that state might gain up to some tenths of an eV by relaxing. At a charge of 0 a carrier has a wide orbital, which in so small a cell gains up to 0.16 eV too much by exchange with itself, so it may be bound that much less. With self-interaction taken out, the study in r²SCAN traps a hole 0.40 eV from the valence-band top, at a charge of 0. Methods can differ by half an eV or more on such a carrier, even on one structure.", "No starting structure put a second hole into the first one's distortion, so a state with two may lie lower than any here, which would deepen its level or add one."]}, "run_times": {"this_property": ["Our DFT code, r²SCAN single point (6 atoms, 98 k-points): 15 s on 4 vCPUs (Intel Xeon).", "Our DFT code, HSE06 single point with band energies, 2 runs (6 atoms, 169 k-points): 24 s (bands at 1 k-point) and 40 s (bands at 3 k-points) on 16 vCPUs (AMD EPYC).", "Our DFT code, r²SCAN single point with band energies (6 atoms, 432 k-points, bands at 4 k-points): 6 s on 4 vCPUs (AMD EPYC).", "Our DFT code, r²SCAN DFPT Γ-point phonons, permittivity and Born charges with their ground state (6 atoms, 512 k-points, 1,352-point k-mesh for the density and further k-points of its own for the field's response): 15 min on 4 vCPUs (Intel Xeon Platinum 8488C).", "pydefect, finite-size charge corrections, 13 runs: 2 to 3 s each on 4 vCPUs, summing to 27 s.", "Its runs, timed or not, include those on the perfect crystal, and the semilocal search for the defect's structures."]}}